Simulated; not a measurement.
{"material": "amorphous In₇₀Sn₁₈Zn₁₂ oxide", "family": "amorphous oxide semiconductors", "design": {"base": "In", "second": "Sn", "second_percent": 18, "third": "Zn", "third_percent": 12, "fourth": null, "fourth_percent": 0}, "nominal_atomic_percent": {"In": 27.67, "O": 60.47, "Sn": 7.11, "Zn": 4.74}, "method": "One cell of this glass, which learned potentials quenched from the melt and DFT then relaxed. One cell's values scatter about the glass's. Springs kept the hot anions from pairing. So fast a quench leaves more disorder than a real glass has, and the composition may really crystallise or unmix. VASP then calculated the cells in r²SCAN+rVV10 at one k-point, without spin. A cell counts as relaxed if no force is over 0.15 eV/Å. A learned potential proposes how the ions follow a strain or a field, and directions in which it slides are pinned. That can leave one cell's modulus a fifth too high. The moduli are Voigt's averages, an upper bound. Neighbours are counted within 1.32 times the cation's usual distance to its three nearest anions, and their means are over the cations. The mean bond length averages each kind of bond's median. The formation energy is from the elements' crystals and molecules, whose runs had their own cutoff and k-meshes, with no correction. The electrons' responses are plain r²SCAN's. ε∞ is from our DFT code, by perturbation theory on a 3×3×3 mesh, with the cells as VASP had relaxed them. The ions' part of κ is VASP's, with Born charges from a finite field at one k-point. The spectrum is VASP's, of independent electrons on a 3×3×3 mesh, with the empty bands raised by HSE06's shift. Tauc's line is fitted where α is 30,000 to 200,000 per cm, and no gap is given where it ends well below the cells' lowest transitions. The index is at 633 nm, from our DFT code's ε∞, with that spectrum's dispersion.", "check_against_measurements": {"summary": "Against measurements on dense films and bulk glasses of oxides and oxynitrides, this method's mean error, and its root-mean-square error in a change, were: density 1% low and 5% (45 cases); Young's modulus 18% low and 21% (29 cases); index 1% high and 3% (34 cases); dielectric constant κ 3% low and 37% (76 cases); Tauc gap 13% low and 23% (31 cases, and 1 with no value). Over amorphous materials of all sorts, they were 1% high and 2% for 50 bond lengths, and 1% high and 13% for 53 coordination numbers. No formation energy or thermal conductivity was compared. Those cases had ε∞ from VASP's finite field at one k-point, so the index and κ with our DFT code's ε∞ haven't been compared with measurements.", "properties": {"density": {"bar": "met", "least_change_taken_as_resolved": "12%"}, "Young's modulus": {"bar": "missed, with an error in a change of 21% (23% among films), against a bar of 11% and 64% for predicting no change", "least_change_taken_as_resolved": "26%"}, "refractive index": {"bar": "missed, with an error in a change of 4.1% among films, against a bar of 3.5% and 19% for predicting no change", "least_change_taken_as_resolved": "7%"}, "dielectric constant κ": {"bar": "missed, with an error in a change of 37% (45% among films), against a bar of 15% and 90% for predicting no change", "least_change_taken_as_resolved": "57%"}, "mean bond length": {"bar": "missed, with an error in a change of 2.7% among films, against a bar of 2% and 22% for predicting no change", "least_change_taken_as_resolved": "4%"}, "mean coordination number": {"bar": "missed, with an error in a change of 13% (15% among films), against a bar of 10% and 69% for predicting no change", "least_change_taken_as_resolved": "17%"}}}, "atoms_in_the_cell": {"In": 28, "O": 61, "Sn": 7, "Zn": 5}, "density_g_per_cm3": 6.733, "youngs_modulus_gpa": 117.487, "mean_coordination": 5.525, "mean_bond_length_angstrom": 2.131, "formation_energy_ev_per_atom": -1.753, "static_dielectric_constant": 15.831, "refractive_index": 2.207, "bulk_modulus_gpa": 117.381, "shear_modulus_gpa": 44.063, "electronic_dielectric_constant": 4.525, "hse06_gap_between_levels_at_gamma_ev": 1.905, "failures": [], "structure_from_the_learned_potential": {"cubic_cell_side_angstrom": 10.98, "positions_angstrom": {"In": [[3.555, 6.761, 10.369], [8.218, 1.292, 7.534], [0.253, 2.34, 1.85], [6.84, 6.788, 10.054], [3.322, 6.512, 4.773], [5.262, 4.096, 9.299], [5.816, 9.372, 0.923], [8.504, 0.553, 2.333], [6.114, 2.598, 1.618], [8.533, 4.564, 3.455], [1.328, 4.464, 9.882], [2.886, 9.651, 5.917], [8.656, 6.155, 6.727], [5.949, 0.739, 9.991], [0.299, 5.653, 1.454], [7.691, 9.467, 8.754], [0.888, 8.289, 10.666], [8.732, 3.554, 10.313], [3.515, 1.179, 3.665], [5.793, 9.05, 4.344], [10.533, 3.47, 7.05], [0.609, 4.882, 4.415], [5.68, 6.822, 6.974], [5.03, 1.19, 6.555], [2.231, 1.329, 8.642], [2.932, 3.739, 6.453], [3.363, 4.273, 1.729], [2.589, 10.95, 0.803]], "O": [[8.936, 10.192, 7.109], [5.425, 4.649, 1.525], [9.462, 8.469, 3.426], [2.872, 8.845, 10.341], [9.519, 1.84, 5.926], [9.314, 2.706, 8.544], [10.36, 7.348, 0.69], [1.304, 9.235, 1.687], [8.09, 6.135, 1.857], [2.324, 8.397, 4.24], [1.7, 5.76, 6.11], [3.469, 4.576, 10.385], [1.014, 3.038, 5.485], [4.651, 7.34, 3.332], [4.417, 8.12, 5.983], [6.915, 5.157, 6.89], [10.816, 9.952, 4.987], [7.719, 2.572, 2.954], [5.681, 9.599, 9.79], [5.358, 7.22, 0.602], [6.795, 2.337, 6.099], [1.837, 1.12, 2.322], [6.415, 2.647, 10.488], [3.742, 0.7, 10.136], [9.517, 1.867, 0.625], [7.242, 4.86, 9.78], [2.108, 0.342, 4.934], [0.625, 0.765, 7.296], [10.436, 4.145, 2.723], [2.633, 4.843, 3.638], [1.497, 8.724, 7.298], [6.634, 0.422, 1.188], [0.403, 6.659, 3.323], [10.398, 4.687, 10.7], [0.994, 0.798, 10.442], [2.364, 6.602, 1.142], [7.433, 7.54, 8.153], [4.387, 5.234, 6.077], [1.484, 3.822, 0.983], [8.317, 0.298, 9.596], [6.883, 8.478, 2.517], [4.063, 9.893, 1.925], [6.651, 5.19, 4.011], [10.249, 1.298, 3.413], [1.503, 3.321, 8.172], [4.24, 2.771, 7.979], [9.514, 10.098, 1.225], [10.007, 7.694, 6.339], [10.555, 9.459, 9.498], [7.261, 8.077, 5.478], [5.001, 6.312, 8.924], [3.497, 10.902, 7.522], [4.178, 2.281, 2.051], [10.354, 5.444, 7.855], [4.721, 10.736, 4.855], [4.141, 2.548, 5.183], [6.391, 0.333, 7.922], [7.812, 10.715, 4.261], [9.589, 4.775, 5.302], [1.495, 6.58, 9.293], [7.766, 8.468, 10.842]], "Sn": [[0.682, 6.914, 7.392], [6.115, 6.329, 2.384], [0.276, 1.024, 5.192], [0.494, 8.666, 3.458], [8.764, 8.124, 1.573], [10.062, 0.153, 10.541], [8.896, 9.232, 5.291]], "Zn": [[5.954, 4.072, 5.525], [3.105, 8.176, 2.183], [10.953, 9.963, 7.621], [3.873, 9.847, 9.072], [7.944, 1.681, 4.731]]}}, "structure_relaxed_by_dft": {"cubic_cell_side_angstrom": 10.967, "positions_angstrom": {"In": [[3.55, 6.763, 10.352], [8.214, 1.283, 7.522], [0.256, 2.34, 1.844], [6.824, 6.794, 10.046], [3.313, 6.504, 4.767], [5.279, 4.11, 9.263], [5.798, 9.369, 0.927], [8.502, 0.545, 2.342], [6.141, 2.592, 1.6], [8.523, 4.565, 3.465], [1.35, 4.461, 9.869], [2.881, 9.641, 5.909], [8.65, 6.12, 6.758], [5.929, 0.747, 9.972], [0.293, 5.648, 1.451], [7.678, 9.457, 8.745], [0.894, 8.265, 10.677], [8.73, 3.552, 10.308], [3.526, 1.153, 3.651], [5.776, 9.04, 4.331], [10.527, 3.456, 7.041], [0.61, 4.873, 4.403], [5.685, 6.824, 6.953], [5.024, 1.193, 6.549], [2.222, 1.326, 8.635], [2.932, 3.736, 6.439], [3.375, 4.204, 1.721], [2.58, 10.923, 0.793]], "O": [[8.918, 10.173, 7.104], [5.43, 4.633, 1.525], [9.436, 8.465, 3.426], [2.87, 8.865, 10.337], [9.507, 1.838, 5.913], [9.29, 2.715, 8.529], [10.327, 7.331, 0.679], [1.282, 9.256, 1.699], [8.077, 6.123, 1.858], [2.314, 8.383, 4.238], [1.698, 5.753, 6.1], [3.492, 4.576, 10.376], [1.021, 3.031, 5.469], [4.633, 7.324, 3.323], [4.408, 8.12, 5.974], [6.899, 5.133, 6.916], [10.797, 9.934, 5.005], [7.724, 2.572, 2.96], [5.668, 9.588, 9.78], [5.334, 7.214, 0.606], [6.784, 2.337, 6.106], [1.87, 1.155, 2.294], [6.424, 2.651, 10.454], [3.734, 0.723, 10.133], [9.506, 1.865, 0.623], [7.249, 4.872, 9.796], [2.1, 0.326, 4.906], [0.624, 0.769, 7.288], [10.417, 4.138, 2.72], [2.629, 4.85, 3.602], [1.499, 8.714, 7.284], [6.638, 0.421, 1.182], [0.387, 6.658, 3.323], [10.4, 4.675, 10.684], [0.987, 0.79, 10.421], [2.291, 6.662, 1.088], [7.444, 7.525, 8.147], [4.378, 5.237, 6.074], [1.49, 3.819, 0.981], [8.311, 0.306, 9.577], [6.867, 8.461, 2.518], [4.058, 9.895, 1.951], [6.639, 5.193, 4.021], [10.265, 1.258, 3.39], [1.511, 3.314, 8.158], [4.25, 2.774, 7.967], [9.502, 10.079, 1.225], [9.99, 7.672, 6.338], [10.545, 9.432, 9.487], [7.23, 8.058, 5.48], [4.994, 6.332, 8.902], [3.485, 10.898, 7.51], [4.215, 2.261, 2.055], [10.358, 5.428, 7.862], [4.727, 10.732, 4.854], [4.123, 2.538, 5.17], [6.38, 0.319, 7.911], [7.799, 10.693, 4.263], [9.577, 4.768, 5.308], [1.511, 6.574, 9.269], [7.748, 8.476, 10.833]], "Sn": [[0.682, 6.908, 7.386], [6.101, 6.315, 2.383], [0.277, 1.021, 5.184], [0.483, 8.669, 3.464], [8.745, 8.112, 1.573], [10.046, 0.142, 10.529], [8.873, 9.206, 5.295]], "Zn": [[5.938, 4.064, 5.523], [3.089, 8.171, 2.192], [10.936, 9.947, 7.606], [3.869, 9.841, 9.053], [7.921, 1.677, 4.732]]}}, "run_times": ["r²SCAN response to a field in our DFT code, 4 runs (101 to 102 atoms): 29 to 47 s each on one H100."]}